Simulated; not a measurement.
{"step": "cyclo[CH(SiI)CHCHCHCH]* → (Cp)* + SiI*", "abbreviations": {"Cp": "cyclopentadienyl, C5H5"}, "face": "C49-TiSi₂(021)", "about": "Part of a network of reactions for the thermal atomic layer deposition of TiSi2 on itself. The slab was cut from the crystal at rev-vdW-DF2's lattice (a = 3.537, b = 13.585, c = 3.572 Å), and is 8.6 Å thick, with its lowest 56% of atoms held and Si outermost. In rev-vdW-DF2 it had the lowest surface energy, by only 0.1%, of 34 endings of 9 low-index faces that aren't polar, each in its smallest cell, at chemical potentials midway between those of the film's equilibria with its two neighbouring solids. In rev-vdW-DF2's tests of this slab with Cl, CO and an adatom, a finer k-mesh than the energies' moved an energy of adsorption by up to 0.010 eV (0.7%), a wider cell (where the site was the same) by 0.01 eV (0.8%), and more held layers by 0.04 eV (3.3%), where the percentages are of those energies' mean size. By rev-vdW-DF2's static energies this ending would take up more Si even at the film's Si-poor limit, so a lone fragment here binds to a face that would probably be partly covered. The solid TiSi2 of a cycle's reactions is the usual form, against which this one's static energy is -0.015 eV an atom in rev-vdW-DF2. The film is taken to be this form of the crystal, though it may grow in another, or be amorphous.", "method": "Plane-wave PAW DFT in our DFT code. rev-vdW-DF2 made the structures and vibrations, from starts that learned potentials proposed, and r²SCAN+rVV10, optB88-vdW and RPBE are single points on those structures. optB88-vdW is close kin to rev-vdW-DF2, so their agreement shows little, and RPBE has no dispersion, so it binds large fragments too weakly. A star marks what is adsorbed. Each fragment is alone in its cell on a clean face, where a film that grows is crowded and rough. Energies are electronic, with no zero-point energy unless they say so. The slab is Ti30Si60, with its lowest 50 atoms held, in a cell of 1.36 nm² by 25 Å, with a dipole correction. Its k-mesh is 2×2 shifted for structures and 3×3 for energies, which are extrapolated from a Gaussian smearing of 0.2 eV. Each energy had a search for lower electronic states. rev-vdW-DF2's also tested for a magnet, and the other methods have spin only where it found one. Wavenumbers are with the slab held still, so by the reduced mass the stretch of a bond to one of its atoms is too low, by up to about half where that atom is much the lighter. Reactants and products are each at their lowest found, and apart, from runs that aren't among those timed here. Atoms count as bonded within 1.22 times the sum of their covalent radii plus 0.1 Å, and hollows of different stacking aren't told apart.", "search": "The learned potential PET-MAD began 18 scans and 40 guesses with the bonds half made, and refined the lowest, which it also tried at 24 other places. Another learned potential climbed from 32 copies of the lowest tops. DFT tried 4 of the lowest paths, and a lower one may exist. Moves between sites and conformers are taken to be faster than the step. One calculator jumped between all these structures, which is the likely cause of any warning on its trajectory's energy.", "known_errors": ["Against 15 barriers of small molecules on Ru, Rh, Ir and NiAl, derived from measurements (three are those of functionals that match molecular beams, one of them RPBE), the mean absolute error was 0.41 eV (46% of the mean size) in rev-vdW-DF2, 0.50 (55%) in r²SCAN+rVV10, 0.35 (39%) in optB88-vdW and 0.16 (18%) in RPBE. On average rev-vdW-DF2 put the 7 from the gas 0.56 eV (77%) too low, the 5 splittings on the surface 0.29 eV (31%) too low and the 3 recombinations 0.28 eV (22%) too high. In rev-vdW-DF2, 29 differences between them of over 0.2 eV (0.87 on average) were 58% off, and 86% had the right sign. So rev-vdW-DF2 missed our pass mark (0.2 eV and 25%, with differences under 50% off and 85% right in sign). RPBE met it. Trends between faces are barely tested. No measured case had a halogen, a precursor or a large ligand, or was on Mo or a silicide.", "A random 162 steps were searched again on PET-MAD alone, about three times as hard and from another seed. In rev-vdW-DF2 its top was over 0.1 eV lower (about 14% of a typical barrier) in 24, and that much higher in 11. Only 10 of the lower ones were converged saddles that lead to the products, and those were at most 0.5 eV lower.", "As a test of the program alone, VASP made r²SCAN+rVV10 single points on the same structures for 1099 steps of smaller fragments without spin. Its barriers differed from our DFT code's by a mean 0.004 eV (0.6% of their mean size), and by at most 0.03."], "outcome": "The top is a saddle that was converged on DFT's forces, with a negative curvature along its mode. DFT relaxations from its two sides gave the structures before and after it. Those could stop at 0.05 eV/Å, so either may be a shelf and no true minimum.", "top_above_the_reactants_eV": {"rev-vdW-DF2": 0.61, "r²SCAN+rVV10": 0.77, "optB88-vdW": 0.61, "RPBE": 0.63, "range": "0.16 eV, 24% of their mean size (0.16 eV without RPBE)"}, "reaction_energy_eV": {"rev-vdW-DF2": -0.05, "r²SCAN+rVV10": 0.06, "optB88-vdW": -0.01, "RPBE": -0.13, "range": "0.19 eV, of values near zero (0.11 eV without RPBE)", "signs": "differ"}, "rates": {"about": "By transition-state theory, at kT/h over the highest in free energy of the top and the two sides, with no tunnelling, diffusion or count of equivalent paths. Where two fragments meet, a constant is per site, and is to be multiplied by both coverages. The adsorbate's atoms vibrate harmonically on a rigid slab, with imaginary modes and those under 50 cm⁻¹ raised to that, which understates the entropy of what is loosely bound.", "°C": [200, 300, 400], "forward": {"rev-vdW-DF2_zero_point_change_to_the_top_eV": -0.05, "rev-vdW-DF2_prefactor_over_the_top_at_300_°C_per_s": "5.8e+13", "log10_rate_constant_per_s": {"rev-vdW-DF2": [7.7, 8.8, 9.6], "r²SCAN+rVV10": [6.0, 7.4, 8.4], "optB88-vdW": [7.7, 8.8, 9.6], "RPBE": [7.5, 8.6, 9.5], "range": [1.7, 1.4, 1.2], "range_without_RPBE": [1.7, 1.4, 1.2]}}, "backward": {"rev-vdW-DF2_zero_point_change_to_the_top_eV": -0.03, "rev-vdW-DF2_prefactor_over_the_top_at_300_°C_per_s": "3.8e+12", "log10_rate_constant_per_s": {"rev-vdW-DF2": [5.9, 7.1, 7.9], "r²SCAN+rVV10": [5.4, 6.7, 7.5], "optB88-vdW": [6.3, 7.4, 8.2], "RPBE": [4.9, 6.2, 7.2], "range": [1.4, 1.2, 1.0], "range_without_RPBE": [0.9, 0.7, 0.7]}}}, "in_rev-vdW-DF2": {"apart": {"cyclo[CH(SiI)CHCHCHCH]*": "Si to 2 Si and 1 Ti; C to 1 Si (×2)", "(Cp)*": "C to 1 Si", "SiI*": "Si to 4 Si and 2 Ti"}, "along_the_path": {"before": {"eV_against_the_top_on_the_structures_mesh": -0.07, "parting_Si2–C3_Å": 2.02, "bonded": "Si to 2 Si and 1 Ti; C to 1 Si; C to 1 Ti"}, "top": {"eV_against_the_top_on_the_structures_mesh": 0.0, "parting_Si2–C3_Å": 2.43, "bonded": "Si to 2 Si and 1 Ti; C to 1 Si"}, "after": {"eV_against_the_top_on_the_structures_mesh": -0.42, "parting_Si2–C3_Å": 3.8, "bonded": "Si to 2 Si and 1 Ti; C to 1 Si"}}, "at_the_top": {"bonds_to_the_slab_Å": {"Si2–Si(s)": [2.31, 2.57], "Si2–Ti(s)": [2.56], "C5–Si(s)": [1.99]}, "own_bonds_Å": {"I1–Si2": 2.54, "C3–C5": 1.49, "C5–C7": 1.48, "C7–C9": 1.38, "C3–C11": 1.4, "C9–C11": 1.42}, "bader_charge_e": -0.63, "bader_charges_e": {"I1": -0.4, "Si2": 0.36, "C3": -0.17, "C5": -0.52, "C7": -0.13, "C9": -0.01, "C11": -0.03}, "work_function_eV": {"clean": 4.95, "with_it": 4.43}, "d_band_centre_of_the_bonded_atoms_when_clean_eV": 1.01, "largest_move_of_a_slab_atom_Å": 0.24, "wavenumbers_cm-1": "111i 24 46 72 81 85 115 145 224 258 266 360 538 628 755 771 794 816 869 889 904 943 971 1047 1056 1079 1197 1262 1354 1373 1469 2927 2964 3081 3120 3134", "structure_Å": "I1 0.00 0.00 3.10; Si2 -0.42 1.48 1.08; C3 -1.16 3.36 2.43; H4 -1.91 2.69 2.85; C5 -1.51 4.52 1.56; H6 -2.49 4.97 1.75; C7 -0.34 5.42 1.67; H8 -0.33 6.45 1.28; C9 0.61 4.85 2.50; H10 1.59 5.26 2.72; C11 0.09 3.63 3.01; H12 0.60 2.99 3.72; Ti(s) -1.39 1.61 -1.28; Si(s) 1.41 1.94 -0.27; Si(s) -1.13 -0.74 0.02; Si(s) -1.61 4.09 -0.38"}}, "run_times": ["a search for a fragment's poses with the learned potential PET-MAD (102 atoms): 1,065 s on 16 vCPUs (Intel Xeon).", "a search for a step's saddles with the learned potential PET-MAD (102 atoms): 1,043 s on 16 vCPUs (Intel Xeon).", "rev-vdW-DF2 search for a saddle and its ends in our DFT code, with the learned potential PET-MAD choosing the steps, 2 runs (102 atoms): 1,270 to 1,310 s each on 16 vCPUs (AMD EPYC, Intel Xeon).", "rev-vdW-DF2 relaxation of a slab in our DFT code (90 atoms): 52 s on 16 vCPUs (Intel Xeon).", "rev-vdW-DF2 single point on a slab in our DFT code, with a search for lower electronic states, 3 runs (90 to 102 atoms): 31 to 564 s each on 16 vCPUs (AMD EPYC, Intel Xeon).", "r²SCAN+rVV10 single point on a slab in our DFT code, with a search for lower electronic states, 2 runs (90 to 102 atoms): 119 to 235 s each on 16 vCPUs (AMD EPYC, Intel Xeon).", "optB88-vdW single point on a slab in our DFT code, with a search for lower electronic states, 2 runs (90 to 102 atoms): 33 to 73 s each on 16 vCPUs (AMD EPYC, Intel Xeon).", "RPBE single point on a slab in our DFT code, with a search for lower electronic states, 2 runs (90 to 102 atoms): 35 to 44 s each on 16 vCPUs (AMD EPYC).", "searches for saddles and their ends with a learned potential, and not DFT (102 atoms): 31 s on one shared H100.", "rev-vdW-DF2 force constants of an adsorbate by finite differences in our DFT code, 2 runs (102 atoms): 927 to 954 s each on 16 vCPUs (AMD EPYC)."]}